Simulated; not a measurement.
{"formula": "Cu2CdGeTe4", "space_group": "I-42m", "property": "spin–orbit splittings at the band edges", "method": {"name": "r²SCAN with spin–orbit coupling", "program": "dft", "known_error": "In our tests on 11 semiconductors with no atom heavier than tellurium, r²SCAN's split-off energies were typically 5% under the measured ones (in Carrier and Wei, arXiv:cond-mat/0403409), while its gaps are usually too narrow, and its spin splittings have had only one test against measurement (Sakano et al., arXiv:1205.3005)."}, "notes": ["The bands, and so the gap, were made self-consistent with spin–orbit coupling, with no atom moved.", "The remaining notes are on the crystal's structure and ground state.", "r²SCAN+rVV10 puts Cu's and Ag's filled d levels too high, so such a compound's gap is typically 0.6 to 1.1 eV too narrow, and can close.", "With spin–orbit coupling a gap in r²SCAN+rVV10 is usually too narrow, so it needn't be nearer the real one than the gap without."], "values": {"r²SCAN_gap_without_the_coupling_eV": 0.17, "r²SCAN_gap_with_the_coupling_eV": 0.0}, "structure": {"cell": {"a": 6.151, "c": 11.918}, "sites": [["Cu", "4d", 0, 0.5, 0.25], ["Cd", "2a", 0, 0, 0], ["Ge", "2b", 0, 0, 0.5], ["Te", "8i", 0.2359, 0.2359, 0.3622]], "relaxed_in": "r²SCAN+rVV10", "starting_structure": "a calculated one from the Materials Project"}, "ground_state": {"method": "r²SCAN+rVV10", "program": "dft", "energy_above_hull_meV_per_atom": 13, "magnetic_order": "none"}, "notes_on_the_results": {"notes": ["With the coupling any gap is under 0.05 eV in this functional, so there are no band edges to tell of.", "HSE06 with the coupling keeps a gap, of 0.46 eV."]}, "run_times": {"this_property": ["r²SCAN single point, 2 runs (8 atoms): 8 s (75 k-points) and 17 s (200 k-points) on 4 vCPUs (AMD EPYC).", "r²SCAN single point with band energies, 4 runs (8 atoms, 5×5×5 k-mesh): from 9 s (bands at 7 k-points) to 25 s (bands at 70 k-points) on 4 vCPUs (AMD EPYC), summing to 57 s.", "r²SCAN+SOC single point with band energies (8 atoms, 75 k-points, with a search for the band edges): 83 s on 16 vCPUs (AMD EPYC).", "Together these used 28 vCPU-minutes."]}}